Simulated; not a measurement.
{"formula": "Co4Ga", "space_group": "P-1", "property": "relaxed structure and formation energy", "method": {"name": "r²SCAN", "program": "dft", "known_error": "On magnetic metals in our tests, it missed measured formation enthalpies by 0.08 eV per atom and volumes by 2% on average. Its competing phases and elements may have used any of our builds. Put on one zero, their energies agreed within 0.13 meV per atom in nine of ten, but about one magnetic run in fifty ended in another state."}, "notes": ["A learned potential took the relaxation's first steps, and DFT finished it. No distortion of lower symmetry was looked for, except any that an order of spins or orbitals brings, so the crystal may be unstable against one.", "The hull is built from a list of measured and predicted phases of these elements, in the same method. Most of those were relaxed by a learned potential and then loosely by DFT, which in a few left the potential's cell as it was.", "In our tests the cohesive energies of 22 transition metals missed by 0.4 eV per atom on average, and a compound carries its elements' errors in proportion.", "The states at the Fermi level are averaged over about 0.1 eV.", "A label such as Co1 counts that element's sites, in the structure's order.", "The formation energy is relative to ferromagnetic fcc Co (lower in r²SCAN than its usual form) and α-Ga.", "r²SCAN puts the magnetic metals Cr, Fe and Co too low in energy beside many of their compounds, so one that has been made can seem unstable, most of all where that element is among its competing phases. In our tests, the formation energies of CoSb, Co₂P, Zr₂Co, HfCo₂, FeGe, FeSi and Cr₃Si lay about 0.1 to 0.2 eV per atom above measured ones, but those of Pt's alloys with Cr or Fe (CrPt₃, FePt, FePt₃ and Fe₃Pt) lay about as far below.", "r²SCAN can give a metal moments that are too large, or that the real one lacks, and can choose the wrong order."], "caution": "Some of these results are doubtful; see the notes after them.", "structure": {"cell": {"a": 4.39, "b": 6.689, "c": 8.681, "alpha": 101.53, "beta": 98.73, "gamma": 109.93}, "sites": [["Co", "2i", 0.0007, 0.2479, 0.3766], ["Co", "2i", 0.0036, 0.7513, 0.1249], ["Co", "2i", 0.197, 0.1444, 0.6262], ["Co", "2i", 0.1982, 0.6453, 0.8782], ["Co", "2i", 0.3956, 0.5474, 0.624], ["Co", "2i", 0.4022, 0.051, 0.3762], ["Co", "2i", 0.4025, 0.0511, 0.8743], ["Co", "2i", 0.4106, 0.5557, 0.1229], ["Ga", "2i", 0.2018, 0.6509, 0.3733], ["Ga", "2i", 0.2082, 0.1589, 0.1297]], "relaxed_in": "r²SCAN", "before_relaxation": {"source": "a calculated one from the Alexandria database", "space_group": "P-1", "cell": {"a": 4.376, "b": 6.669, "c": 8.739, "alpha": 102.31, "beta": 99.59, "gamma": 109}, "sites": [["Co", "2i", 0.0025, 0.2457, 0.3783], ["Co", "2i", 0.003, 0.7492, 0.1244], ["Co", "2i", 0.1911, 0.1411, 0.6262], ["Co", "2i", 0.1939, 0.6446, 0.8781], ["Co", "2i", 0.3925, 0.5477, 0.6239], ["Co", "2i", 0.4037, 0.0474, 0.3754], ["Co", "2i", 0.4058, 0.0545, 0.8756], ["Co", "2i", 0.4159, 0.5569, 0.1215], ["Ga", "2i", 0.2056, 0.6496, 0.3735], ["Ga", "2i", 0.2117, 0.1601, 0.1318]]}}, "values": {"formation_energy_eV_per_atom": -0.023, "energy_above_hull_meV_per_atom": 52, "cohesive_energy_eV_per_atom": 4.37, "band_gap_eV": 0.0, "states_at_fermi_level_per_eV_per_atom": 0.69, "unenhanced_sommerfeld_coefficient_mJ_per_K2_per_mol_of_atoms": 1.64, "density_g_per_cm3": 8.9, "volume_Å3_per_atom": 11.4, "magnetic_order": "ferromagnetic", "kind_of_order_is_decided_in_this_method": false, "net_moment_μB_per_formula_unit": 6.75, "dimensions_of_bonding": 3, "is_polar": false, "nearest_neighbours_Å": {"Co–Co": 2.45, "Co–Ga": 2.5}, "neighbours": {"Co1, Co2, Co4, Co6 and Co7": "9 Co at 2.46 to 2.58 Å and 3 Ga at 2.50 to 2.56 Å [cuboctahedron]", "Co3 and Co8": "10 Co at 2.45 to 2.58 Å and 2 Ga at 2.51 to 2.56 Å [cuboctahedron]", "Co5": "4 Ga (2 at 2.51, 1 at 2.53 and 1 at 2.55 Å) and 8 Co at 2.51 to 2.55 Å [cuboctahedron]", "Ga1": "12 Co at 2.50 to 2.56 Å [cuboctahedron]", "Ga2": "11 Co at 2.50 to 2.56 Å and 1 Ga at 2.67 Å [cuboctahedron]"}, "lowest_mixture_of_other_formulas": [{"formula": "Co", "share_of_atoms": 0.6}, {"formula": "CoGa", "space_group": "Pm-3m", "share_of_atoms": 0.4, "formation_energy_eV_per_atom": -0.189, "structure_is_from": "the Materials Project"}], "energy_above_that_mixture_meV_per_atom": 52, "lower_form_from_the_search_of_magnetic_orders": {"space_group": "P2_1/c", "cell": {"a": 4.692, "b": 8.048, "c": 6.919, "beta": 118.98}, "sites": [["Co", "4e", 0.0026, 0.1219, 0.2518], ["Co", "4e", 0.191, 0.1266, 0.6472], ["Co", "4e", 0.4032, 0.128, 0.0457], ["Co", "4e", 0.4082, 0.6195, 0.0597], ["Ga", "4e", 0.207, 0.6284, 0.6548]]}}, "notes_on_the_results": {"notes": ["The search of magnetic orders also led to another form, with space group P2_1/c and 11.43 Å³ per atom, which is 43 meV per atom lower, and which the energy above the hull doesn't count. That form is ferromagnetic, with moments of up to 2.01 μB within atomic spheres.", "Neighbours in that form: Co1 has 10 Co (5 at 2.42 to 2.46 and 5 at 2.80 to 2.86 Å) and 3 Ga (2 at 2.46 and 1 at 2.49 Å). Co2 has 11 Co (7 at 2.43 to 2.46 and 4 at 2.82 to 2.90 Å) and 3 Ga (1 at 2.47, 1 at 2.80 and 1 at 2.82 Å). Co3 has 10 Co (6 at 2.43 to 2.46 and 4 at 2.83 to 2.90 Å) and 4 Ga at 2.50 to 2.79 Å. Co4 has 11 Co (6 at 2.41 to 2.46 and 5 at 2.80 to 2.94 Å) and 3 Ga (1 at 2.46, 1 at 2.49 and 1 at 2.77 Å). Ga has 13 Co at 2.46 to 2.82 Å and 1 Ga at 2.93 Å.", "The other values and the later notes are of the crystal, and not of that form.", "Learned potentials relaxed some other structures of this formula and put them higher, and DFT didn't calculate them. The nearest is in space group R-3m, and is estimated to lie about 100 meV per atom higher.", "The relaxed crystal is itself among the listed phases, one from Alexandria.", "The magnetic order is undecided, since the lowest states are too close to rank with confidence."]}, "run_times": {"relaxation_and_ground_state": ["The learned potential PET-OMat, first guess at the structure, which DFT may not use (20 atoms): 8 s on 4 vCPUs (AMD EPYC).", "r²SCAN single point (20 atoms, 60 k-points, spin-polarised): 66 s on 4 vCPUs (AMD EPYC).", "r²SCAN single point (20 atoms, 440 k-points, spin-polarised): 2.3 min on 16 vCPUs (AMD EPYC).", "r²SCAN relaxation, 2 runs (20 atoms, spin-polarised): 70 s (192 k-points, 6 steps) and 2.0 min (440 k-points, 5 steps) on 16 vCPUs (AMD EPYC).", "r²SCAN single point, 52 runs: from 17 s (20 atoms, 216 k-points, light settings) to 3.9 min (40 atoms, 216 k-points, spin-polarised) on 16 vCPUs (AMD EPYC), summing to 63 min.", "r²SCAN relaxation, 7 runs (spin-polarised): from 1.7 min (40 atoms, 96 k-points, 3 steps) to 5.9 min (40 atoms, 108 k-points, 17 steps) on 16 vCPUs (AMD EPYC), summing to 23 min.", "r²SCAN single point with band energies, 3 runs (20 atoms, 440 k-points, spin-polarised): from 1.9 min (bands at 192 k-points) to 2.6 min (bands at 191 k-points) on 16 vCPUs, summing to 6.8 min.", "Together these used 26 vCPU-hours."]}}